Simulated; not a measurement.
{"formula": "CoSb", "space_group": "P6_3/mmc", "property": "optical response and colour of a metal", "method": {"name": "r²SCAN", "program": "dft", "known_error": "In our tests on 21 metals, its reflectance near 633 nm missed the measured one by 4 percentage points in the median, but by 19 to 28 in copper, TiN and AuAl₂, and in an earlier test by 38 in VN."}, "notes": ["The spectrum is that of independent particles, without local fields or spin–orbit coupling. The free electrons' damping isn't calculated, but taken as 0.1 eV. The transitions between bands are smeared by 0.1 eV, and their lifetimes, which would smooth peaks and dips, are left out.", "A reflectance is a flat surface's at normal incidence, and the colour is that of its mirror reflection in daylight. They and ε are means over polarisations. The film is free-standing and has that mean ε, and the sunlight is AM1.5G. The sphere is far smaller than the wavelength, and a value for a range is a mean over photon energy. The dip is the lowest clear local minimum from 390 to 750 nm, and its place is only rough.", "These are the figures of the magnetic order that is given, and can change much with that order. The plasma energy and colour can be far off if the moments are false. Its magnetic order, with its orbitals, has less symmetry than the structure, and so adds to any difference between polarisations. Domains, or warmth, would average that part out.", "The lowest plasmon is taken as the first energy at which ε₁ rises through zero with an ε₂ under 2, or under 5 if that zero is sharp. The strongest peak of energy loss can lie far higher. Over 8 eV ε₁ often grazes zero, so the plasmon can be many eV wide, and another zero could have counted. Its energy hasn't been tested against measurement.", "The remaining notes are on the crystal's structure and ground state.", "r²SCAN puts the magnetic metals Cr, Fe and Co too low in energy beside many of their compounds, so one that has been made can seem unstable, most of all where that element is among its competing phases.", "r²SCAN can give a metal moments that are too large, or that the real one lacks, and can choose the wrong order."], "caution": "The crystal's structure or ground state is in some doubt; see the notes after the results.", "structure": {"cell": {"a": 3.871, "c": 5.158}, "sites": [["Co", "2a", 0, 0, 0], ["Sb", "2c", "1/3", "2/3", 0.25]], "relaxed_in": "r²SCAN", "starting_structure": "a measured one from the Crystallography Open Database"}, "values": {"unscreened_plasma_energy_of_free_electrons_eV": 3.97, "polarisation_of_plasmon_and_onset": "across c", "lowest_plasmon_eV": 18.4, "interband_onset_eV": null, "reflectance_percent": {"450 nm": 40, "550 nm": 45, "633 nm": 54, "650 nm": 55}, "permittivity_at_633_nm": {"ε1": -3.0, "ε2": 15}, "dip_in_reflectance": {"wavelength_nm": 410, "reflectance_percent": 39}, "interband_ε2": {"0.5 eV": 63, "0.75 eV": 52, "1 eV": 40, "1.25 eV": 28, "1.5 eV": 22, "2 eV": 14, "3 eV": 11, "5 eV": 11}, "plasmonic_quality_−ε1/ε2_at_633_nm": 0.2, "colour_CIELAB": {"L*": 74, "a*": 6, "b*": 7, "C*": 9}, "sunlight_absorbed_by_an_opaque_piece_percent": 45, "daylight_through_a_10_nm_film_percent": 35, "width_of_hyperbolic_range_eV": null, "absorption_of_a_small_sphere_in_water_um2_per_um3": {"400 to 700 nm": 16, "700 to 1350 nm": 5.6}, "mean_interband_ε2_from_800_to_2500_nm": 41}, "ground_state": {"method": "r²SCAN", "program": "dft", "energy_above_hull_meV_per_atom": 68, "magnetic_order": "antiferromagnetic"}, "notes_on_the_results": {"notes": ["The free electrons' plasma energy is 3.97 eV (4.3 across c and 3.3 along c). The plasmon is given for light polarised across c, where the crystal conducts best. That polarisation's ε₁ first rises through zero at 2.37 eV, but with an ε₂ of 12 that is too damped to count as a plasmon. The lowest zero that is sharp, or has little loss, is the plasmon at 18.40 eV.", "Up to 8 eV, the mean ε₂ of the transitions between bands has local peaks of 68 at 0.6 eV and 19 at 4.2 eV. For light polarised across c, the ε₂ of the transitions between bands is already over 1 at 0.3 eV, the lowest energy that is looked at, so no onset is given. A clear window, in which it stays under 1 just above the plasmon, is looked for only where the plasmon lies under 5 eV.", "At 633 nm, by axis, ε is −6.9 + 16i across c and 4.7 + 13i along c. Depending on the polarisation, the reflectance runs from 42 to 62%, a contrast of 20 points.", "The absorption of a small sphere of it in water has no strong, clear peak between 0.5 and 5 eV, but rises to 48 μm² per μm³ by 5 eV. The sphere's plasmon needs ε₁ near −3.5 and a small ε₂.", "From 1.27 eV to 2.64 eV, ε₁ is negative for one polarisation and positive for another, and that is the widest of several such stretches. But to count as hyperbolic it has to be larger in size than ε₂ in both, and no such range is 0.05 eV wide. Within that stretch it comes nearest at 1.48 eV, where ε is −9.9 + 28i across c and 5.0 + 12i along c.", "The order of its spins splits polarisations that the structure makes alike, so its contrast between polarisations and any hyperbolic range may owe something to that order, and aren't given as values.", "The remaining notes are on the crystal's structure and ground state.", "In its magnetic order, a distortion strains the crystal by up to 0.3%, which is averaged out in the structure that is given."]}, "run_times": {"this_property": ["r²SCAN single point with independent-particle optics (8 atoms, 1,950 k-points, 61 empty bands, spin-polarised): 19 min on 16 vCPUs (AMD EPYC)."]}}